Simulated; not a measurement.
{"material": "amorphous Si₆₅La₃₀B₅ oxide", "nominal_atomic_percent": {"B": 1.77, "La": 10.62, "O": 64.6, "Si": 23.01}, "how_its_cells_were_made": "The learned potential PET-MAD-S 1.6 cooled 6 melts of about 98 atoms (starting temperature 4000 to 4400 K) at 110 to 120 K/ps, with its pressure corrected to DFT's, to 45% of their starting temperature, and then to 300 K in a few ps. VASP, in r²SCAN+rVV10 without spin, then relaxed each glass's atoms and volume at 0 K. Springs kept the hot anions from pairing. So fast a quench leaves more disorder than a real glass has, and the composition may really crystallise or unmix.", "cell": "Number 4 of 6. One cell's values scatter about the glass's.", "atoms_in_the_cell": {"B": 2, "La": 10, "O": 62, "Si": 22}, "structure": {"method": "A learned potential's quench, last relaxed in r²SCAN+rVV10 by our DFT code.", "cubic_cell_side_angstrom": 11.039, "positions_angstrom": {"B": [[4.66, 9.47, 5.0], [4.06, 10.05, 9.56]], "La": [[3.78, 1.95, 5.12], [8.7, 5.9, 1.33], [5.11, 4.98, 2.76], [2.25, 3.02, 8.44], [2.41, 9.77, 7.24], [7.46, 5.67, 6.57], [0.27, 6.44, 7.24], [7.47, 10.97, 10.18], [8.31, 1.52, 6.47], [0.83, 2.31, 1.91]], "O": [[9.47, 4.19, 10.44], [3.54, 7.1, 3.52], [1.47, 1.7, 4.25], [4.46, 4.14, 9.8], [7.6, 3.61, 5.34], [7.86, 8.44, 3.64], [0.89, 5.33, 4.73], [0.65, 10.96, 9.19], [3.66, 8.96, 1.61], [1.83, 9.18, 3.46], [6.91, 8.48, 9.28], [4.14, 8.4, 5.75], [3.94, 0.24, 8.71], [2.18, 3.67, 6.3], [5.77, 6.87, 7.53], [0.17, 4.44, 8.48], [5.41, 9.12, 3.9], [8.81, 10.6, 2.64], [10.16, 6.34, 2.91], [6.31, 9.44, 1.58], [9.69, 1.73, 1.42], [7.04, 3.88, 10.54], [5.51, 6.1, 4.85], [9.63, 5.96, 5.54], [6.58, 0.36, 7.97], [9.26, 9.47, 9.23], [8.3, 1.87, 3.71], [1.86, 0.65, 0.64], [7.45, 4.3, 2.72], [10.28, 8.96, 4.06], [8.93, 7.04, 8.05], [8.53, 1.8, 9.53], [3.14, 5.57, 0.45], [1.34, 4.52, 2.04], [4.86, 6.79, 9.99], [4.6, 0.42, 1.89], [0.55, 8.47, 8.4], [10.51, 1.76, 6.18], [2.61, 5.57, 8.81], [4.7, 2.29, 7.3], [2.03, 1.1, 6.79], [7.07, 1.22, 1.48], [0.43, 5.73, 10.94], [1.65, 7.22, 1.71], [8.03, 3.89, 8.06], [6.34, 6.93, 2.22], [5.1, 2.93, 1.01], [4.46, 9.0, 8.6], [3.34, 4.17, 4.05], [5.45, 2.37, 3.46], [8.45, 10.54, 5.31], [9.83, 3.93, 3.8], [0.33, 9.44, 10.98], [4.28, 10.68, 5.4], [3.03, 6.07, 5.89], [0.73, 10.54, 5.46], [1.19, 8.12, 5.78], [8.78, 7.38, 10.73], [2.75, 9.72, 10.02], [5.02, 10.22, 10.64], [0.99, 3.16, 10.55], [5.63, 1.8, 9.78]], "Si": [[8.31, 3.4, 9.55], [5.49, 7.75, 8.8], [8.48, 7.93, 9.28], [5.57, 3.23, 10.51], [1.6, 5.73, 1.06], [8.24, 3.5, 3.88], [2.65, 8.12, 2.57], [10.89, 9.49, 9.41], [4.82, 9.99, 1.2], [10.38, 5.44, 4.2], [8.55, 1.1, 2.3], [1.5, 10.57, 10.65], [2.34, 4.77, 5.16], [5.22, 1.16, 8.28], [4.15, 6.91, 5.08], [8.84, 9.7, 4.03], [0.83, 1.15, 5.64], [6.46, 8.39, 2.86], [0.04, 4.36, 10.08], [0.71, 9.13, 4.65], [3.71, 5.64, 9.94], [5.58, 1.7, 2.03]]}}, "density": {"method": "The volume that VASP's r²SCAN+rVV10 gave after the learned potential's quench.", "known_error": "It was 4% from the measured density (root mean square) in 45 oxide glasses and dense films.", "g_per_cm3": 3.73}, "thermal_conductivity": {"method": "Calculated by the harmonic theory of Allen and Feldman, in r²SCAN+rVV10 without spin, by our plane-wave PAW DFT code. That relaxed the cell's atoms again at its volume, to 0.003 eV/Å, and found its force constants by perturbation theory, at 500 eV and Γ. They were interpolated to 4×4×4 wavevectors, with the long-ranged forces of the Born charges. A mode's diffusivity sums its couplings to the others by the heat flux, and we gave that sum's delta function a Gaussian's standard deviation of 1.4 meV, which is four spacings of the lower half of the modes. The modes have Bose–Einstein statistics, and the structure is frozen at every temperature. Anharmonicity, the long free paths of sound waves, any electrons' heat and a film's interfaces are left out.", "known_error": "It usually reads low, and it failed its check on films. For about 55 bulk oxide glasses at room temperature, it gave a median 0.8 of the measured value, and 0.65 to 1.1 for eight in ten. About a quarter of those were measured as diffusivities, which we multiplied by our own heat capacities. For 19 oxide and nitride films the median was 0.8 too, but that range was 0.5 to 1.6, and it predicted the changes between one laboratory's films no better than assuming none. In–Zn and In–Ga–Zn oxides read 0.45 to 0.75, and no oxide of Hf or Zr could be checked. Other temperatures are nearly unchecked, and the cold values can be much lower still, as Si₃N₄'s was at 100 K.", "at_300_k_w_per_m_k": 0.638, "along_x_y_and_z_at_300_k_w_per_m_k": [0.755, 0.656, 0.503], "by_temperature_w_per_m_k": {"100 K": 0.335, "150 K": 0.451, "200 K": 0.533, "250 K": 0.593, "300 K": 0.638, "400 K": 0.701, "500 K": 0.741, "600 K": 0.767}}, "dielectric_response": {"method": "Perturbation theory in r²SCAN+rVV10 by our DFT code, on a shifted 2×2×2 mesh, with the ions' part from the harmonic modes at Γ. One soft mode can dominate that part in a cell.", "known_error": "These weren't themselves checked against measurements. In 356 oxide cells both constants were a median 2% above those of a method in VASP, whose static constant erred by about 25% against measured oxides. That one was 1.6 to 1.8 times too high for five of nine films with much La or Zr, and only 0.4 to 0.6 of the four highest measured constants, those of Nb₂O₅, SrTa₂O₆, LaLuO₃ and a bismuth borate.", "electronic_dielectric_constant": 2.84, "static_dielectric_constant": 9.13, "mean_born_charges_e": {"B": 2.42, "La": 3.96, "O": -1.87, "Si": 3.24}}, "run_times": ["r²SCAN+rVV10 relaxation, perturbation theory with a field and Allen–Feldman sums in our DFT code (96 atoms): 390 s on 16 vCPUs (AMD EPYC)."]}